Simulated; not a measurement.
{"formula": "Sc5Bi3S", "space_group": "P6_3/mcm", "property": "electric field gradients and quadrupole couplings", "method": {"name": "r²SCAN", "program": "dft", "known_error": "In our tests on 74 crystals, none a known magnet or with a U, 83 quadrupole couplings lay typically 10% from the measured ones, but small ones can be far off, and in four salts with nearly degenerate d orbitals Fe's Mössbauer splittings were mostly 1.6 to 3 times too large."}, "notes": ["The gradients are for atoms at rest. Vzz is the tensor's principal value of largest size. A coupling is the size of eQVzz/h, for the isotope's tabulated quadrupole moment Q (Stone, IAEA, INDC(NDS)-0833, 2021, and for Bi arXiv:2503.19488). A site's number counts its element's sites in the structure's order. The gradients are calculated with harder PAW data than usual, which can change the gradients at elements other than Bi by about a tenth.", "Spin–orbit coupling is left out, which can move the gradients at and beside Bi. In our tests it moved some heavy elements' by next to nothing, and Bi's in Bi₂Se₃ by over half.", "The gradients are those of the magnetic state, whose order, uneven filling of the orbitals or slight distortion can give a site a gradient or an asymmetry that the structure's symmetry forbids. Where it makes a site's atoms differ, the largest is given. An NQR line leaves out the hyperfine field of that order, which would split it."], "caution": "Some of these results are doubtful; see the notes after them.", "structure": {"cell": {"a": 8.64, "c": 6.271}, "sites": [["Sc", "4d", "1/3", "2/3", 0], ["Sc", "6g", 0.2447, 0, 0.25], ["Bi", "6g", 0.6021, 0, 0.25], ["S", "2b", 0, 0, 0]], "relaxed_in": "r²SCAN", "starting_structure": "a guess, made by putting other elements into another crystal's structure, and relaxing or resizing it with learned potentials"}, "values": {"sites": {"Sc1": {"Vzz_1e21_V_per_m2": -0.54, "asymmetry": 0.0, "isotope": "45Sc", "quadrupole_coupling_size_MHz": 2.88, "highest_NQR_line_MHz": 0.616}, "Sc2": {"Vzz_1e21_V_per_m2": 1.99, "asymmetry": 0.05, "isotope": "45Sc", "quadrupole_coupling_size_MHz": 10.6, "highest_NQR_line_MHz": 2.27}, "Bi": {"Vzz_1e21_V_per_m2": 25.0, "asymmetry": 0.1, "Vzz_axis": "along c", "isotope": "209Bi", "quadrupole_coupling_size_MHz": 255, "highest_NQR_line_MHz": 42.5}, "S": {"Vzz_1e21_V_per_m2": -2.49, "asymmetry": 0.0, "isotope": "33S", "quadrupole_coupling_size_MHz": 4.17, "highest_NQR_line_MHz": 2.09}}}, "ground_state": {"method": "r²SCAN", "program": "dft", "energy_above_hull_meV_per_atom": 18, "magnetic_order": "ferromagnetic", "kind_of_order_is_decided_in_this_method": false}, "notes_on_the_results": {"notes": ["By Löwdin's projections, Bi's p orbital along the axis of Vzz holds 1.26 electrons, and the two across it 1.34 each on average. These counts move charge from anions to cations, so they compare only between sites with like neighbours, and to about 0.03 electron. In our tests an imbalance of under 0.2 electron followed the gradient poorly.", "At Sc1, Sc2 and S, a coarser mesh of k-points may change the gradient by up to a quarter, or by 0.04 × 10²¹ V/m² where it is small.", "The remaining notes are on the crystal's structure and ground state.", "The magnetic order is undecided, since the lowest states are too close to rank with confidence. DFT often gives a metal weak moments that the real one lacks, so this one's may not be real."]}, "run_times": {"this_property": ["r²SCAN single point with electric field gradients, 2 runs (18 atoms, spin-polarised, 800 eV cutoff): 90 s (288 k-points) and 3.0 min (640 k-points) on 16 vCPUs (AMD EPYC).", "r²SCAN single point (18 atoms, 288 k-points, spin-polarised): 73 s on 16 vCPUs (AMD EPYC).", "Together these used 92 vCPU-minutes."]}}